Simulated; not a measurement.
{"formula": "La3Ga8", "space_group": "Immm", "property": "relaxed structure and formation energy", "method": {"name": "r²SCAN", "program": "dft", "known_error": "On alloys and other crystals with few anions or none in our tests, it missed measured formation enthalpies by 0.05 eV per atom and volumes by 1.5% on average. Its competing phases and elements may have used any of our builds. Put on one zero, their energies agreed within 0.13 meV per atom in nine of ten, but about one magnetic run in fifty ended in another state."}, "notes": ["A learned potential took the relaxation's first steps, and DFT finished it. No distortion of lower symmetry was looked for, except any that an order of spins or orbitals brings, so the crystal may be unstable against one.", "The hull is built from a list of measured and predicted phases of these elements, in the same method. Most of those were relaxed by a learned potential and then loosely by DFT, which in a few left the potential's cell as it was.", "The states at the Fermi level are averaged over about 0.1 eV.", "A label such as La1 counts that element's sites, in the structure's order.", "The formation energy is relative to double hcp La and α-Ga.", "Our list of phases has no other structure of this formula, so none was compared."], "structure": {"cell": {"a": 4.309, "b": 4.474, "c": 25.236}, "sites": [["La", "2a", 0, 0, 0], ["La", "4j", 0.5, 0, 0.147], ["Ga", "4i", 0, 0, 0.2486], ["Ga", "4i", 0, 0, 0.4511], ["Ga", "4j", 0.5, 0, 0.3059], ["Ga", "4j", 0.5, 0, 0.4039]], "relaxed_in": "r²SCAN", "before_relaxation": {"source": "a calculated one, made by putting other elements into a structure from the Materials Project or the Crystallography Open Database and relaxing it with the learned potential PET-OMat", "space_group": "Immm", "cell": {"a": 4.36, "b": 4.464, "c": 25.494}, "sites": [["La", "2a", 0, 0, 0], ["La", "4j", 0.5, 0, 0.1463], ["Ga", "4i", 0, 0, 0.2491], ["Ga", "4i", 0, 0, 0.4514], ["Ga", "4j", 0.5, 0, 0.3068], ["Ga", "4j", 0.5, 0, 0.4045]]}}, "values": {"formation_energy_eV_per_atom": -0.728, "energy_above_hull_meV_per_atom": 0, "cohesive_energy_eV_per_atom": 3.86, "band_gap_eV": 0.0, "states_at_fermi_level_per_eV_per_atom": 0.27, "unenhanced_sommerfeld_coefficient_mJ_per_K2_per_mol_of_atoms": 0.63, "density_g_per_cm3": 6.65, "volume_Å3_per_atom": 22.12, "magnetic_order": "none", "dimensions_of_bonding": 3, "is_polar": false, "nearest_neighbours_Å": {"Ga–Ga": 2.46, "La–Ga": 3.3}, "neighbours": {"La1": "12 Ga (4 at 3.30 and 8 at 3.34 Å)", "La2": "14 Ga at 3.32 to 3.46 Å", "Ga1": "8 Ga (2 at 2.60, 2 at 2.63 and 4 at 3.11 Å) and 4 La (2 at 3.35 and 2 at 3.46 Å) [distorted cuboctahedron]", "Ga2": "3 Ga (2 at 2.46 and 1 at 2.47 Å) and 6 La at 3.34 Å", "Ga3": "5 Ga (1 at 2.47, 2 at 2.60 and 2 at 2.63 Å) and 4 La at 3.32 Å", "Ga4": "3 Ga (2 at 2.46 and 1 at 2.47 Å) and 6 La (2 at 3.30 and 4 at 3.36 Å)"}, "lowest_mixture_of_other_formulas": [{"formula": "LaGa3", "space_group": "C2/m", "share_of_atoms": 0.727, "formation_energy_eV_per_atom": -0.682, "structure_is_by_analogy": true}, {"formula": "LaGa2", "space_group": "P6/mmm", "share_of_atoms": 0.273, "formation_energy_eV_per_atom": -0.819, "structure_is_from": "the Materials Project"}], "energy_above_that_mixture_meV_per_atom": -9}, "notes_on_the_results": {"notes": ["The relaxed crystal is itself among the listed phases, one from Alexandria.", "No moments survive from a start with parallel spins."]}, "run_times": {"relaxation_and_ground_state": ["The learned potential PET-MAD, first guess at the structure, which DFT may not use (11 atoms): 11 s on 4 vCPUs (Intel Xeon).", "r²SCAN single point, 4 runs (11 atoms): from 7 s (128 k-points, light settings) to 40 s (400 k-points) on 4 vCPUs, summing to 73 s.", "r²SCAN relaxation (11 atoms, 144 k-points, 5 steps): 15 s on 16 vCPUs (Intel Xeon).", "r²SCAN relaxation (11 atoms, 400 k-points, 4 steps): 31 s on 4 vCPUs (AMD EPYC 9R45).", "r²SCAN single point with band energies (11 atoms, 200 k-points, bands at 171 k-points): 11 s on 16 vCPUs (AMD EPYC).", "Together these used 15 vCPU-minutes."]}}